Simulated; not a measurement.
{"formula": "Sc3O3(AsO4)", "space_group": "R3m", "property": "electric field gradients and quadrupole couplings", "method": {"name": "r²SCAN", "program": "dft", "known_error": "In our tests on 74 crystals, 83 quadrupole couplings of various elements lay typically 10% from the measured ones, and within 25% four times in five, though small ones can be far off."}, "notes": ["The gradients are for atoms at rest. Vzz is the tensor's principal value of largest size. A coupling is the size of eQVzz/h, for the isotope's tabulated quadrupole moment Q (Stone, IAEA, INDC(NDS)-0833, 2021). A site's number counts its element's sites in the structure's order.", "The remaining notes are on the crystal's structure and ground state.", "The gap in r²SCAN is typically 20 to 30% too narrow, by our tests."], "structure": {"cell": {"a": 8.367, "c": 7.399}, "sites": [["Sc", "9b", 0.1306, 0.8694, 0], ["As", "3a", 0, 0, 0.6023], ["O", "3a", 0, 0, 0.8345], ["O", "9b", 0.2071, 0.7929, 0.7722], ["O", "9b", 0.223, 0.777, 0.2047]], "relaxed_in": "r²SCAN", "starting_structure": "a calculated one, made by putting other elements into a structure from the Materials Project or the Crystallography Open Database and relaxing it with the learned potential PET-OMat"}, "values": {"sites": {"Sc": {"Vzz_1e21_V_per_m2": -4.02, "asymmetry": 0.48, "isotope": "45Sc", "quadrupole_coupling_size_MHz": 21.4, "highest_NQR_line_MHz": 4.47}, "As": {"Vzz_1e21_V_per_m2": 5.18, "asymmetry": 0.0, "Vzz_axis": "along c (towards a neighbouring O)", "isotope": "75As", "quadrupole_coupling_size_MHz": 39.0, "highest_NQR_line_MHz": 19.5}, "O1": {"Vzz_1e21_V_per_m2": 11.3, "asymmetry": 0.0, "isotope": "17O", "quadrupole_coupling_size_MHz": 7.02, "highest_NQR_line_MHz": 2.1}, "O2": {"Vzz_1e21_V_per_m2": -0.52, "asymmetry": 0.15, "isotope": "17O", "quadrupole_coupling_size_MHz": 0.323, "highest_NQR_line_MHz": 0.096}, "O3": {"Vzz_1e21_V_per_m2": 12.8, "asymmetry": 0.08, "isotope": "17O", "quadrupole_coupling_size_MHz": 7.92, "highest_NQR_line_MHz": 2.37}}}, "ground_state": {"method": "r²SCAN", "program": "dft", "energy_above_hull_meV_per_atom": 61, "magnetic_order": "none"}, "notes_on_the_results": {"notes": ["By Löwdin's projections, As's p orbital along the axis of Vzz holds 0.66 electrons, and the two across it 0.65 each on average. These counts move charge from anions to cations, so they compare only between sites with like neighbours, and to about 0.03 electron. In our tests an imbalance of under 0.2 electron followed the gradient poorly.", "The remaining notes are on the crystal's structure and ground state.", "Another structure of this formula, one from Alexandria in space group C222_1, lies 43 meV per atom below the crystal."]}, "run_times": {"this_property": ["r²SCAN single point with electric field gradients (11 atoms, 7×7×7 k-mesh): 14 s on 4 vCPUs (AMD EPYC).", "r²SCAN single point (11 atoms, 7×7×7 k-mesh): 14 s on 4 vCPUs (AMD EPYC).", "Together these used 1.9 vCPU-minutes."]}}